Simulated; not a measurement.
{"formula": "TlS", "space_group": "I4/mcm", "property": "the gap and the moments in a hybrid functional", "method": {"name": "a hybrid functional, starting from the crystal as relaxed in r²SCAN+rVV10", "program": "dft", "settings": {"hybrid": "B3LYP"}, "run_in": "B3LYP", "as_run": ["The DFT code calculated the crystal as relaxed in r²SCAN+rVV10, with no atom moved, in B3LYP, which has 20% exact exchange at every range, with parameters fitted to molecules."], "in_general": "Bands and any moments are made self-consistent in the hybrid from the ground state's magnetic order, with atoms held and without spin–orbit coupling. The less a crystal screens, the more exact exchange it needs. In our tests against 125 nonmagnetic solids' measured gaps, HSE06 was mostly nearer where PBE0 gave under 5 eV, which averaged 0.5 too wide. PBE0 was nearer above. Beyond 6.5 eV both fell short. The DFT code gives the levels and the moments, and our own scripts find the band edges among them.", "caveats": ["Spin–orbit coupling, which is left out, may narrow this gap. In our tests on 202 insulators with thallium, pooled over methods from PBE and r²SCAN to hybrids and G₀W₀, it took 0.15 eV off the gap in the median, and up to 1.0."]}, "notes": ["The DFT code calculated the crystal as relaxed in r²SCAN+rVV10, with no atom moved, in B3LYP, which has 20% exact exchange at every range, with parameters fitted to molecules."], "structure": {"cell": {"a": 7.761, "c": 6.855}, "sites": [["Tl", "4a", 0, 0, 0.25], ["Tl", "4b", 0, 0.5, 0.25], ["S", "8h", 0.1745, 0.6745, 0]], "relaxed_in": "r²SCAN+rVV10", "starting_structure": "a measured one from the Crystallography Open Database"}, "values": {"band_gap_by_B3LYP_in_eV": 1.48}, "notes_on_the_results": {"notes": ["Band gap (B3LYP): 1.48 eV, indirect, from the zone-boundary point k = (1, 0, 0) to a point near k = (0.5, 0.5, 0.26). The least direct gap is 1.98 eV, at a point near k = (1, 0, 0.09). Spin–orbit coupling, which is left out, may narrow this gap. In our tests on 202 insulators with thallium, pooled over methods from PBE and r²SCAN to hybrids and G₀W₀, it took 0.15 eV off the gap in the median, and up to 1.0. r²SCAN+rVV10's own gap is 0.60 eV, and its least direct gap is 1.18 eV. Here k is in the reciprocal axes of the conventional cell."]}, "run_times": {"this_calculation": ["B3LYP single point (8 atoms, 5×5×5 k-mesh): 19 s on 16 vCPUs (AMD EPYC).", "B3LYP single point with band energies (8 atoms, 5×5×5 k-mesh, bands at 5 k-points): 2.2 min on 16 vCPUs (AMD EPYC).", "Together these used 41 vCPU-minutes."]}}